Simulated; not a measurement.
{"formula": "AgCrNpO6", "space_group": "P-31c", "property": "relaxed structure and formation energy", "method": {"name": "r²SCAN+U (U = 1 eV on Cr and 1 eV on Np)", "program": "dft", "known_error": "On 18 oxides and halides of Np and Pu in our tests, each left out of the fit of its elements' energies, it missed measured formation enthalpies by 0.04 eV per atom on average, but, partly against estimated enthalpies, it put some halides 0.05 to 0.27 too low."}, "notes": ["A learned potential took the relaxation's first steps, and DFT finished it. No distortion of lower symmetry was looked for, except any that an order of spins or orbitals brings, so the crystal may be unstable against one.", "The values with spin–orbit coupling rest on a further run, with no atom moved and the spins started along c. All the others leave it out.", "The hull is built from a list of measured and predicted phases of these elements, in the same method. Most of those were relaxed by a learned potential and then loosely by DFT, which in a few left the potential's cell as it was.", "The energies of the metals with a U, and of O₂, F₂ and Cl₂, each have a shift that is fitted to measured formation enthalpies.", "The formation energy is relative to fcc Ag, Cr's fitted energy, Np's fitted energy and O₂'s fitted energy.", "Our list of phases has no other structure of this formula, so none was compared.", "The moments on neptunium are the spins alone, without the orbital moment, which opposes the spin and is usually as large or larger. The real moments on neptunium, and their order, may be quite different, or they may vanish.", "Neptunium has no stable isotope, so this crystal is radioactive.", "The formation energy isn't corrected for spin–orbit coupling.", "r²SCAN+U can choose the wrong magnetic order, or give one to a crystal that really has none."], "caution": "Some of these results are doubtful; see the notes after them.", "values": {"formation_energy_eV_per_atom": -1.934, "energy_above_hull_meV_per_atom": 112, "band_gap_eV": 0.0, "states_at_fermi_level_per_eV_per_atom": 0.15, "unenhanced_sommerfeld_coefficient_mJ_per_K2_per_mol_of_atoms": 0.35, "density_g_per_cm3": 7.33, "volume_Å3_per_atom": 12.41, "magnetic_order": "ferrimagnetic", "kind_of_order_is_decided_in_this_method": true, "net_moment_μB_per_formula_unit": 2.0, "band_gap_with_spin_orbit_eV": 0.0, "states_at_fermi_level_with_spin_orbit_per_eV_per_atom": 0.15, "dimensions_of_bonding": 3, "is_polar": false, "nearest_neighbours_Å": {"Cr–O": 1.91, "Np–O": 2.05, "Ag–O": 2.3}, "neighbours": {"Ag": "6 O at 2.30 Å [AgO₆ octahedron]", "Cr": "6 O at 1.91 Å [CrO₆ octahedron, angles 83 to 93°]", "Np": "6 O at 2.05 Å [NpO₆ octahedron, angles 76 to 96°]", "O": "1 Cr at 1.91 Å, 1 Np at 2.05 Å and 1 Ag at 2.30 Å"}, "shortest_distances_of_other_pairs_Å": {"Cr–Np": 3.04, "Ag–Cr": 3.83, "Ag–Np": 3.83}, "lowest_mixture_of_other_formulas": [{"formula": "Ag2CrO4", "space_group": "Fd-3m", "share_of_atoms": 0.311, "formation_energy_eV_per_atom": -1.109, "structure_is_by_analogy": true}, {"formula": "NpO3", "space_group": "I4/mcm", "share_of_atoms": 0.267, "formation_energy_eV_per_atom": -2.846, "structure_is_by_analogy": true}, {"formula": "AgCr3O8", "space_group": "C2/m", "share_of_atoms": 0.267, "formation_energy_eV_per_atom": -1.646, "structure_is_from": "the Materials Project"}, {"formula": "Np2O5", "space_group": "C2/c", "share_of_atoms": 0.156, "formation_energy_eV_per_atom": -3.232, "structure_is_from": "the Materials Project"}], "energy_above_that_mixture_meV_per_atom": 112}, "structure": {"cell": {"a": 5.271, "c": 9.28}, "sites": [["Ag", "2b", 0, 0, 0], ["Cr", "2c", "1/3", "2/3", 0.25], ["Np", "2d", "2/3", "1/3", 0.25], ["O", "12i", 0.0207, 0.3737, 0.1375]], "relaxed_in": "r²SCAN+U (U = 1 eV on Cr and 1 eV on Np)", "before_relaxation": {"source": "a calculated one from the Alexandria database", "space_group": "P-31c", "cell": {"a": 5.344, "c": 9.645}, "sites": [["Ag", "2b", 0, 0, 0], ["Cr", "2c", "1/3", "2/3", 0.25], ["Np", "2d", "2/3", "1/3", 0.25], ["O", "12i", 0.0048, 0.3663, 0.1402]]}}, "notes_on_the_results": {"notes": ["The states at the Fermi level are averaged over about 0.1 eV. Its bands overlap so little that this average may be what gives it most of them, so they and the Sommerfeld coefficient are only rough.", "Through its 6 O, Ag shares corners with 6 Cr and 6 Np. Through its 6 O, Cr shares edges with 3 Np, and corners with 6 Ag. Through its 6 O, Np shares edges with 3 Cr, and corners with 6 Ag.", "The Ag₂CrO₄ in the mixture lies 2 meV per atom below a measured form, which is in space group Pnma (COD 1509782).", "Occupations of the d and f shells' natural orbitals, out of 1 for each spin, with U = 1 eV on Cr and 1 eV on Np: Cr, majority 0.91, 0.74 × 2, 0.39 × 2 and minority 0.31 × 2, 0.17 × 2, 0.14; Np, majority 0.99, 0.40, 0.39 × 2, 0.14 × 3 and minority 0.28, 0.23 × 2, 0.12, 0.11 × 2, 0.01. These 5f orbitals are found without spin–orbit coupling, which would mix them, so the real states are combinations of them.", "The electrons with a U may settle in several states, and this is the lowest that a search found in this cell.", "It has no gap, as the valence and conduction bands overlap, by at least 0.15 eV.", "With spin–orbit coupling it has no gap, as the valence and conduction bands, of both spins together, overlap by at least 0.13 eV. Without it there is none, as they overlap by at least 0.15 eV. The two overlaps come from different k-points, so a change in them needn't all be the coupling's.", "The crystal comes out as a metal with its U, which suits insulators: a U favours moments, and an order of charges or orbitals that would open a gap can be missed."]}, "run_times": {"relaxation_and_ground_state": ["The learned potential PET-OMat, first guess at the structure, which DFT may not use (18 atoms): 11 s on 4 vCPUs (AMD EPYC).", "r²SCAN+U single point, 19 runs (18 atoms): from 24 s (32 k-points, spin-polarised, light settings) to 2.2 min (48 k-points, spin-polarised) on 4 vCPUs (Intel Xeon), summing to 19 min.", "r²SCAN+U single point, 22 runs (spin-polarised): from 9 s (18 atoms, 144 k-points, light settings) to 7.0 min (72 atoms, 48 k-points, light settings) on 16 vCPUs, summing to 20 min.", "r²SCAN+U search for the lowest filling of the orbitals, 2 runs (18 atoms, 12 k-points, spin-polarised, light settings): 20 s to 1.8 min each on 4 vCPUs (Intel Xeon).", "r²SCAN+U relaxation, 3 runs (18 atoms, 196 k-points, spin-polarised): from 96 s to 2.5 min (both of those: 6 steps) on 16 vCPUs (Intel Xeon), summing to 6.2 min.", "r²SCAN+U single point with band energies, 5 runs (18 atoms, 600 k-points, spin-polarised): from 52 s (bands at 60 k-points) to 2.4 min (bands at 410 k-points) on 16 vCPUs (Intel Xeon), summing to 7.3 min.", "r²SCAN+U single point with density of states (18 atoms, 96 k-points, 768-point k-mesh for the density of states, spin-polarised): 27 s on 16 vCPUs (Intel Xeon).", "r²SCAN+U+SOC single point with density of states (18 atoms, 96 k-points, 768-point k-mesh for the density of states): 3.5 min on 16 vCPUs (Intel Xeon).", "r²SCAN+U+SOC single point with band energies (18 atoms, 96 k-points, bands at 16 k-points): 2.8 min on 16 vCPUs (Intel Xeon).", "Together these used 12 vCPU-hours."]}}